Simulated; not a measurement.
{"formula": "BiSiSe3", "space_group": "R-3", "property": "phonon spectrum", "method": {"name": "harmonic phonons by finite displacements in r²SCAN+rVV10", "program": "The DFT code for the forces and phonopy 4.13 for the interpolation, with our own scripts for the force constants and sums", "known_error": "In our tests of r²SCAN on insulators without moments, the highest optical frequency at Γ, without any longitudinal shift, was typically 1.3% from the measured one (91 crystals) and the entropy at 298 K 1.2% (62), with nine in ten within about 6 and 4%, but one soft polar mode was 30% too low."}, "notes": ["The force constants are from frozen waves at 4 distinct wavevectors, on a superlattice that is at least 13 Å across.", "The LO–TO splitting is from Born charges and ε∞ found by perturbation theory with r²SCAN.", "The sums over the modes are given whether or not the crystal survives to each temperature, and leave out anharmonicity and thermal expansion.", "An instability between the calculated wavevectors could be missed, as could a weak one to a uniform strain.", "The Debye temperature is that of a Debye spectrum with the same mean frequency, and can lie far from the usual one, which rests on the sound waves.", "The dispersion's lines are in the reciprocal axes of the conventional cell, and run from Γ up to the wave that doubles the primitive cell. A point with * is interpolated, which is least sure for the lowest branches, and can make a real mode imaginary. At ζ = 0 the longitudinal modes have their shift for that direction.", "Wavevectors q are in the reciprocal axes of the conventional cell.", "The vibrations are calculated without spin–orbit coupling, which can shift them with such heavy atoms.", "The remaining notes are on the crystal's structure and ground state.", "The ground state's two gaps alone don't show whether spin–orbit coupling has inverted the bands.", "Without spin–orbit coupling, the gap in r²SCAN+rVV10 of a compound of Pb, Bi or Po can be far wider than the real one, as it is in PbTe and Bi₂Te₃.", "With spin–orbit coupling a gap in r²SCAN+rVV10 is usually too narrow, unless the bands are inverted, so it needn't be nearer the real one than the gap without."], "structure": {"cell": {"a": 6.797, "c": 20.546}, "sites": [["Bi", "6c", 0, 0, 0.1671], ["Si", "6c", 0, 0, 0.4442], ["Se", "18f", 0.0018, 0.3207, 0.5908]], "relaxed_in": "r²SCAN+rVV10", "starting_structure": "a guess, made by putting other elements into another crystal's structure, and relaxing or resizing it with learned potentials"}, "values": {"has_imaginary_modes": false, "highest_frequency_cm-1": 540, "optical_frequencies_at_gamma_cm-1": [31, 80, 80, 80, 87, 87, 100, 106, 106, 108, 108, 121, 125, 125, 143, 143, 145, 145, 151, 183, 201, 288, 393, 393, 404, 404, 539], "frequencies_at_zone_boundary_cm-1": {"q = (0, 0, 3/2)": [18, 18, 29, 35, 76, 79, 79, 91, 91, 102, 106, 106, 106, 106, 118, 118, 123, 146, 146, 146, 146, 146, 188, 202, 287, 393, 393, 405, 405, 540], "q = (0, 1/2, 1)": [33, 38, 45, 55, 57, 73, 82, 87, 90, 90, 94, 110, 114, 114, 131, 133, 133, 139, 143, 143, 149, 153, 169, 200, 292, 398, 400, 409, 416, 540], "q = (1/2, 0, 1/2)": [33, 35, 45, 54, 55, 75, 79, 88, 89, 90, 92, 113, 114, 117, 130, 133, 134, 139, 143, 144, 144, 154, 170, 200, 291, 397, 400, 412, 418, 540]}, "dispersion_cm-1": {"(ζ, 0, 0)": {"ζ = 0": [0, 0, 0, 31, 80, 80, 80, 87, 99, 100, 106, 108, 108, 121, 125, 125, 139, 143, 145, 145, 149, 151, 183, 201, 287, 393, 393, 404, 423, 539], "ζ = 3/4*": [24, 33, 38, 50, 67, 69, 81, 90, 92, 99, 102, 105, 109, 117, 127, 129, 130, 140, 141, 145, 147, 150, 179, 200, 289, 396, 402, 403, 414, 540], "ζ = 3/2": [33, 38, 45, 55, 57, 73, 82, 87, 90, 90, 94, 110, 114, 114, 131, 133, 133, 139, 143, 143, 149, 153, 169, 200, 292, 398, 400, 409, 416, 540]}, "(ζ, ζ, 0)": {"ζ = 0": [0, 0, 0, 31, 80, 80, 80, 87, 99, 100, 106, 108, 108, 121, 125, 125, 139, 143, 145, 145, 149, 151, 183, 201, 287, 393, 393, 404, 423, 539], "ζ = 1/3*": [38, 40, 42, 59, 60, 71, 85, 87, 89, 92, 96, 98, 115, 118, 118, 130, 131, 143, 146, 147, 149, 150, 170, 200, 293, 404, 405, 409, 410, 540], "ζ = 1/2": [33, 38, 45, 55, 57, 73, 82, 87, 90, 90, 94, 110, 114, 114, 131, 133, 133, 139, 143, 143, 149, 153, 169, 200, 292, 398, 400, 409, 416, 540]}, "(0, 0, ζ)": {"ζ = 0": [0, 0, 0, 31, 80, 80, 80, 87, 87, 103, 106, 106, 108, 108, 121, 125, 125, 143, 143, 145, 145, 151, 188, 201, 288, 393, 393, 404, 404, 539], "ζ = 3/4*": [13, 13, 24, 30, 78, 79, 79, 89, 89, 102, 105, 105, 108, 108, 121, 121, 122, 144, 144, 146, 146, 149, 188, 201, 287, 393, 393, 405, 405, 540], "ζ = 3/2": [18, 18, 29, 35, 76, 79, 79, 91, 91, 102, 106, 106, 106, 106, 118, 118, 123, 146, 146, 146, 146, 146, 188, 202, 287, 393, 393, 405, 405, 540]}}, "density_of_states": {"bin_width_cm-1": 40, "percent_of_modes": [8, 12, 26, 26, 4, 2, 0, 3, 0, 3, 10, 0, 0, 3]}, "mean_frequency_cm-1": 167, "mean_frequency_by_element_cm-1": {"Bi": 74, "Si": 361, "Se": 133}, "debye_temperature_of_the_mean_frequency_K": 321, "widest_gap_cm-1": 116, "branch_groups": [{"branches": 22, "range_cm-1": [0, 154], "kinetic_energy_percent": {"Se": 69, "Bi": 27}}, {"branches": 1, "range_cm-1": [169, 188], "kinetic_energy_percent": {"Se": 86}}, {"branches": 1, "range_cm-1": [199, 202], "kinetic_energy_percent": {"Se": 97}}, {"branches": 1, "range_cm-1": [287, 293], "kinetic_energy_percent": {"Si": 63, "Se": 36}}, {"branches": 4, "range_cm-1": [393, 423], "kinetic_energy_percent": {"Si": 83, "Se": 16}}, {"branches": 1, "range_cm-1": [539, 540], "kinetic_energy_percent": {"Si": 98}}], "zero_point_energy_meV_per_atom": 31.1, "vibrational_free_energy_meV_per_atom": {"50 K": 30, "100 K": 24, "200 K": 0, "298 K": -34, "600 K": -183, "1000 K": -438}, "vibrational_entropy_J_per_K_mol_atoms": {"50 K": 6.5, "100 K": 15.9, "200 K": 29.2, "298 K": 38.1, "600 K": 54.8, "1000 K": 67.4}, "isochoric_heat_capacity_J_per_K_mol_atoms": {"50 K": 10.0, "100 K": 16.7, "200 K": 21.4, "298 K": 23.1, "600 K": 24.4, "1000 K": 24.8}, "isochoric_specific_heat_at_298_K_J_per_g_K": 0.244, "mean_on_site_force_constant_N_per_m": {"Bi": 90, "Si": 248, "Se": 106}, "rms_displacement_along_one_axis_at_298_K_Å": {"Bi": 0.131, "Si": 0.113, "Se": 0.124}, "rms_displacement_along_one_axis_at_0_K_Å": {"Bi": 0.039, "Si": 0.05, "Se": 0.046}, "rms_displacement_by_axis_at_298_K_Å": {"Bi": {"c": 0.164, "perpendicular to c": 0.11}, "Si": {"c": 0.126, "perpendicular to c": 0.105}, "Se": {"c": 0.135, "perpendicular to c": 0.117}}}, "ground_state": {"method": "r²SCAN+rVV10", "program": "dft", "energy_above_hull_meV_per_atom": 0, "magnetic_order": "none"}, "notes_on_the_results": {"notes": ["The optical frequencies at Γ are without the shift of the longitudinal modes, which takes none above the highest.", "The zone's boundary is listed only where a wave doubles the cell. The softest mode there has 51% of its kinetic energy on Bi and 44% on Se, and moves the atoms mostly perpendicular to c. Bi moves furthest."]}, "run_times": {"this_property": ["r²SCAN+rVV10 single point (10 atoms, 128 k-points): 14 s on 4 vCPUs (AMD EPYC).", "r²SCAN+rVV10 single point, 47 runs: from 12 s (10 atoms, 128 k-points) to 36 s (20 atoms, 64 k-points) on 16 vCPUs (AMD EPYC), summing to 20 min.", "r²SCAN DFPT permittivity and Born charges with their ground state (10 atoms, 98 k-points, further k-points of its own for the field's response): 57 s on 16 vCPUs (AMD EPYC).", "phonopy, phonon spectrum and thermal properties from given force constants (10 atoms): 2 s on 4 vCPUs (Intel Xeon).", "phonopy, phonon density of states from given force constants (10 atoms): 2 s on 4 vCPUs (Intel Xeon).", "phonopy, phonon dispersion from given force constants (10 atoms): 1 s on 4 vCPUs (Intel Xeon).", "Together these used 5.5 vCPU-hours."]}}